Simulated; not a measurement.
{"formula": "YAu8Zn4", "space_group": "I4/mmm", "property": "optical response and colour of a metal", "method": {"name": "r²SCAN", "program": "dft", "known_error": "In our tests on 21 metals, its reflectance near 633 nm missed the measured one by 4 percentage points in the median, but by 19 to 28 in copper, TiN and AuAl₂, and in an earlier test by 38 in VN."}, "notes": ["The spectrum is that of independent particles, without local fields or spin–orbit coupling. The free electrons' damping isn't calculated, but taken as 0.1 eV. The transitions between bands are smeared by 0.1 eV, and their lifetimes, which would smooth peaks and dips, are left out.", "A reflectance is a flat surface's at normal incidence, and the colour is that of its mirror reflection in daylight. They and ε are means over polarisations. The film is free-standing and has that mean ε, and the sunlight is AM1.5G. The sphere is far smaller than the wavelength, and a value for a range is a mean over photon energy.", "r²SCAN puts the filled d bands of Au too high, so any transitions from them begin too low, in a true metal by some tenths of an eV.", "The lowest plasmon is taken as the first energy at which ε₁ rises through zero with an ε₂ under 2, or under 5 if that zero is sharp."], "structure": {"cell": {"a": 9.179, "c": 5.359}, "sites": [["Y", "2a", 0, 0, 0], ["Au", "8i", 0.3314, 0, 0], ["Au", "8j", 0.2827, 0.5, 0], ["Zn", "8f", 0.25, 0.25, 0.25]], "relaxed_in": "r²SCAN", "starting_structure": "a calculated one from the Alexandria database"}, "values": {"unscreened_plasma_energy_of_free_electrons_eV": 5.92, "least_unscreened_plasma_energy_over_polarisations_eV": 5.84, "polarisation_of_plasmon_and_onset": "none, as they are those of the mean ε", "lowest_plasmon_eV": null, "interband_onset_eV": null, "reflectance_percent": {"450 nm": 65, "550 nm": 73, "633 nm": 79, "650 nm": 79}, "permittivity_at_633_nm": {"ε1": -19, "ε2": 13}, "interband_ε2": {"0.5 eV": 89, "0.75 eV": 69, "1 eV": 50, "1.25 eV": 39, "1.5 eV": 28, "2 eV": 12, "3 eV": 6.1, "5 eV": 5.5}, "plasmonic_quality_−ε1/ε2_at_633_nm": 1.4, "colour_CIELAB": {"L*": 89, "a*": 1, "b*": 8, "C*": 8}, "sunlight_absorbed_by_an_opaque_piece_percent": 25, "daylight_through_a_10_nm_film_percent": 30, "width_of_hyperbolic_range_eV": 0.0, "absorption_of_a_small_sphere_in_water_um2_per_um3": {"400 to 700 nm": 23, "700 to 1350 nm": 2.6}, "mean_interband_ε2_from_800_to_2500_nm": 53}, "ground_state": {"method": "r²SCAN", "program": "dft", "energy_above_hull_meV_per_atom": 1, "magnetic_order": "none"}, "notes_on_the_results": {"notes": ["The free electrons' plasma energy is 5.92 eV (5.8 across c and 6.1 along c). The mean ε₁ first rises through zero at 7.09 eV, but with an ε₂ of 2.7 that is too damped to count as a plasmon. With such a loss a zero counts only if its width is under a fifth of its energy, and this one's width is 2.69 eV. The mean ε has no plasmon up to 22 eV.", "Up to 8 eV, the mean ε₂ of the transitions between bands has a local peak of 8.1 at 4.2 eV. It is already over 1 at 0.3 eV, the lowest energy that is looked at, so no onset is given.", "At 633 nm, depending on the polarisation, it reflects 78% across c and 81% along c, a contrast of 3 points.", "Between 0.5 and 5 eV, a small sphere of it in water absorbs with its most prominent peak at 3.25 eV, where its cross-section for each volume is 58 μm² per μm³ and ε is −2.6 + 5.4i for the polarisation that absorbs most. By 5 eV that cross-section has risen further, to 93. The sphere's plasmon needs ε₁ near −3.5 and a small ε₂.", "From 3.57 eV to 3.80 eV, ε₁ is negative for one polarisation and positive for another. But to count as hyperbolic it has to be larger in size than ε₂ in both, and no such range is 0.05 eV wide. Within that stretch it comes nearest at 3.68 eV, where ε is 0.21 + 7.3i across c and −2.3 + 7.5i along c."]}, "run_times": {"this_property": ["r²SCAN single point with independent-particle optics (13 atoms, 256 k-points, 128-point k-mesh for the optics, 180 bands, k·p interpolation between the k-points): 2.2 min on 4 vCPUs (AMD EPYC)."]}}